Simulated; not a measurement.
{"formula": "Ti2TcGa", "space_group": "P4/mmm", "property": "orbital make-up of the electronic states", "method": {"name": "r²SCAN, with Löwdin's projections of the states", "program": "our DFT code", "known_error": "In our tests on 61 crystals, our DFT code and VASP agreed within 0.05 eV on a centre and 1 point on a share nine times in ten, but another choice of orbitals often changes a share by 10 to 60% of itself, and typically moves a centre by 0.1 eV, or by 0.3 for an early metal's d and 0.7 for a metal's p."}, "notes": ["Our DFT code projects the states on free atoms' orbitals, made orthogonal by Löwdin's method, and our own script averages over energy, so counts and shares are approximate.", "A shell's centre is the mean energy of the middle 80% of its filled states, over all its element's atoms, and its marks are the means around their 10% and 90% points. Its count includes its share of the bonds, so a formally empty shell has one too.", "Energies are from the Fermi level, and states are counted down to −12 eV, or −17 for Ti 3d, Ga 4s and Ga 4p. A shell may have gaps between its marks, so its centre is a mean and needn't be a level. Weight in a distant band can pull a mark far out, and the centre too.", "Densities of states are of both spins, and are converged to about 5%, except beside narrow peaks and in dips. Those at the Fermi level are averaged over about 0.1 eV, so beside a steep edge they take in its tail.", "The rest of the states lies in shells that aren't named, such as most elements' outer s, or in no orbital, as between the atoms. Most metals' empty p shells aren't projected on, so their neighbours' counts and shares take in part of that weight."], "structure": {"cell": {"a": 3.179, "c": 6.004}, "sites": [["Ti", "2g", 0, 0, 0.2394], ["Tc", "1c", 0.5, 0.5, 0], ["Ga", "1d", 0.5, 0.5, 0.5]], "relaxed_in": "r²SCAN", "starting_structure": "a calculated one from the Open Quantum Materials Database"}, "values": {"filled_shells": {"Ti 3d": {"electrons_per_atom": 2.9, "centre_eV": -2.1, "lower_mark_eV": -4.3, "upper_mark_eV": -0.5}, "Tc 4d": {"electrons_per_atom": 6.2, "centre_eV": -2.53, "lower_mark_eV": -3.9, "upper_mark_eV": -1.3}, "Ga 4s": {"electrons_per_atom": 1.2, "centre_eV": -7.18, "lower_mark_eV": -9.1, "upper_mark_eV": -3.8}, "Ga 4p": {"electrons_per_atom": 2.6, "centre_eV": -3.04, "lower_mark_eV": -6.4, "upper_mark_eV": -1.0}}, "states_at_the_fermi_level_per_eV_per_atom": 0.33, "mean_states_per_eV_per_atom_in_ranges_from_the_fermi_level": {"−1.5 to 0 eV": 0.65, "−0.3 to 0 eV": 0.33, "0 to 0.3 eV": 0.33, "0 to 1.5 eV": 1.0}, "shares_at_the_fermi_level_percent": {"Ti 3d": 79, "Tc 4d": 8, "Ga 4p": 5, "the rest": 7}, "states_at_the_fermi_level_per_eV_per_atom_of_its_element": {"Ti 3d": 0.51, "Tc 4d": 0.11, "Ga 4s": 0.005, "Ga 4p": 0.071}}, "ground_state": {"method": "r²SCAN", "program": "our DFT code", "energy_above_hull_meV_per_atom": 9, "magnetic_order": "none"}, "notes_on_the_results": {"notes": ["Within 1.5 eV of the Fermi level the density of states, per eV and atom and averaged over about 0.1 eV, is highest (1.82) at +1.10 eV. Within 1.5 eV of the Fermi level it is lowest (0.31) at −0.10 eV.", "The remaining notes are on the crystal's structure and ground state.", "The crystal lies 9 meV per atom above another structure of this formula, one from our own calculations in space group Cmcm."]}, "run_times": {"this_property": ["Our DFT code, r²SCAN single point with density of states (4 atoms, 726 k-points, 4,851-point k-mesh for the density of states): 32 s on 4 vCPUs (Intel Xeon)."]}}